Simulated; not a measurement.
{"formula": "InSb", "space_group": "F-43m", "property": "the elastic constants, and the bulk, shear and Young's moduli", "method": {"name": "small strains, starting from the crystal as relaxed in PBE", "program": "our DFT code", "run_in": "PBE", "as_run": ["Our DFT code strained the relaxed crystal, in PBE."], "in_general": "The cell is strained slightly along each independent direction, its atoms are relaxed, and the elastic constants are read from the stresses, in the ground state's own method and magnetic order. The moduli are Hill's means for a dense polycrystal at 0 K. They say how a perfect crystal gives at first, and nothing of when it yields or breaks. Our DFT code, VASP or ABINIT gives the forces and stresses, and our own scripts fit the constants to them. Outside our DFT code they also relax the atoms, and they correct VASP's stress for its cutoff."}, "notes": ["Our DFT code strained the relaxed crystal, in PBE."], "structure": {"cell": {"a": 6.635}, "sites": [["In", "4a", 0, 0, 0], ["Sb", "4c", 0.25, 0.25, 0.25]], "relaxed_in": "PBE", "starting_structure": "a measured one from the Crystallography Open Database"}, "values": {"bulk_modulus_in_GPa": 37, "shear_modulus_in_GPa": 20, "Young's_modulus_in_GPa": 50}, "notes_on_the_results": {"notes": ["Elastic constants in GPa (atoms relaxed under strains of about 2%): C₁₁ = 54.1, C₁₂ = 27.9, C₄₄ = 25.6.", "A polycrystal, by Hill's mean: bulk modulus 36.6 GPa, shear modulus 19.5 GPa, Young's modulus 49.8 GPa, Poisson's ratio 0.27."]}, "run_times": {"this_calculation": ["Our DFT code, PBE relaxation in a fixed cell for the elastic constants, 2 runs (2 atoms, 18×18×18 k-mesh, 3 steps): 17 to 28 s each on 16 vCPUs (Intel Xeon)."]}}